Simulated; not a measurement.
{"material": "amorphous Al₅₅Si₃₈Y₇ oxynitride with 18% N", "family": "amorphous high-κ oxides", "design": {"base": "Al", "second": "Y", "second_percent": 7, "third": "Si", "third_percent": 38, "fourth": null, "fourth_percent": 0, "nitrogen": 18}, "nominal_atomic_percent": {"Al": 21.56, "N": 10.94, "O": 49.85, "Si": 14.9, "Y": 2.74}, "method": "One cell of this glass, which learned potentials quenched from the melt and DFT then relaxed. One cell's values scatter about the glass's. Springs kept the hot anions from pairing. So fast a quench leaves more disorder than a real glass has, and the composition may really crystallise or unmix. VASP then calculated the cells in r²SCAN+rVV10 at one k-point, without spin. A cell counts as relaxed if no force is over 0.15 eV/Å. A learned potential proposes how the ions follow a strain or a field, and directions in which it slides are pinned. That can leave one cell's modulus a fifth too high. The moduli are Voigt's averages, an upper bound. Neighbours are counted within 1.32 times the cation's usual distance to its three nearest anions, and their means are over the cations. The mean bond length averages each kind of bond's median. The formation energy is from the elements' crystals and molecules, whose runs had their own cutoff and k-meshes, with no correction. The electrons' responses are plain r²SCAN's. The spectrum is of independent electrons on a finer mesh, with the empty bands raised by HSE06's shift. Tauc's line is fitted where α is 30,000 to 200,000 per cm, and no gap is given where it ends well below the cells' lowest transitions. The index is at 633 nm, from ε∞ in a finite field, with that spectrum's dispersion.", "check_against_measurements": {"summary": "Against measurements on dense films and bulk glasses of oxides and oxynitrides, this method's mean error, and its root-mean-square error in a change, were: density 1% low and 5% (45 cases); Young's modulus 18% low and 21% (29 cases); index 1% high and 3% (34 cases); dielectric constant κ 3% low and 37% (76 cases); Tauc gap 13% low and 23% (31 cases, and 1 with no value). Over amorphous materials of all sorts, they were 1% high and 2% for 50 bond lengths, and 1% high and 13% for 53 coordination numbers. No formation energy or thermal conductivity was compared.", "properties": {"density": {"bar": "met", "least_change_taken_as_resolved": "12%"}, "Young's modulus": {"bar": "missed, with an error in a change of 21% (23% among films), against a bar of 11% and 64% for predicting no change", "least_change_taken_as_resolved": "26%"}, "refractive index": {"bar": "missed, with an error in a change of 4.1% among films, against a bar of 3.5% and 19% for predicting no change", "least_change_taken_as_resolved": "7%"}, "dielectric constant κ": {"bar": "missed, with an error in a change of 37% (45% among films), against a bar of 15% and 90% for predicting no change", "least_change_taken_as_resolved": "57%"}, "Tauc gap": {"bar": "missed, with an error in a change of 23%, against a bar of 9% and 39% for predicting no change", "least_change_taken_as_resolved": "26%"}, "mean bond length": {"bar": "missed, with an error in a change of 2.7% among films, against a bar of 2% and 22% for predicting no change", "least_change_taken_as_resolved": "4%"}, "mean coordination number": {"bar": "missed, with an error in a change of 13% (15% among films), against a bar of 10% and 69% for predicting no change", "least_change_taken_as_resolved": "17%"}}}, "atoms_in_the_cell": {"Al": 22, "N": 11, "O": 51, "Si": 15, "Y": 3}, "density_g_per_cm3": 2.902, "youngs_modulus_gpa": 108.589, "mean_coordination": 4.225, "mean_bond_length_angstrom": 1.81, "formation_energy_ev_per_atom": -2.757, "static_dielectric_constant": 7.224, "refractive_index": 1.68, "tauc_gap_ev": 4.986, "bulk_modulus_gpa": 73.67, "shear_modulus_gpa": 43.286, "electronic_dielectric_constant": 2.771, "hse06_gap_between_levels_at_gamma_ev": 4.461, "failures": [], "structure_from_the_learned_potential": {"cubic_cell_side_angstrom": 10.906, "positions_angstrom": {"Al": [[10.445, 0.075, 5.012], [7.914, 1.616, 4.263], [3.862, 1.791, 8.535], [8.086, 3.569, 2.614], [4.19, 5.066, 5.961], [0.798, 9.996, 9.477], [7.766, 1.773, 0.447], [9.647, 6.192, 1.591], [10.08, 8.712, 0.869], [8.029, 7.353, 6.361], [9.759, 5.49, 6.221], [5.781, 4.825, 0.712], [0.983, 8.219, 3.37], [9.361, 2.407, 6.883], [3.381, 9.81, 7.417], [4.808, 2.194, 4.678], [9.341, 8.655, 3.724], [7.124, 7.568, 0.094], [6.998, 3.947, 5.894], [2.911, 2.683, 10.87], [7.667, 6.09, 4.054], [2.572, 2.789, 3.298]], "N": [[6.227, 8.369, 1.543], [1.629, 4.371, 3.169], [7.901, 5.527, 5.86], [8.568, 1.763, 2.497], [7.454, 10.847, 8.052], [4.497, 6.026, 1.429], [6.705, 3.294, 1.45], [9.756, 1.307, 8.211], [2.034, 7.125, 4.384], [2.998, 1.808, 4.81], [10.315, 7.717, 2.459]], "O": [[4.894, 0.906, 1.725], [9.512, 10.057, 6.377], [6.819, 5.875, 10.772], [8.586, 5.297, 2.725], [6.215, 1.088, 4.429], [1.813, 9.321, 2.332], [7.021, 2.114, 9.749], [1.827, 2.544, 1.479], [6.146, 6.193, 3.334], [3.09, 3.338, 9.134], [4.909, 9.814, 8.297], [0.351, 3.194, 9.383], [4.349, 5.007, 7.667], [9.757, 10.374, 1.169], [2.058, 7.087, 1.036], [1.597, 5.106, 8.087], [4.411, 8.23, 3.454], [5.299, 3.707, 5.556], [9.711, 7.111, 6.955], [3.357, 9.243, 0.099], [2.577, 4.714, 5.508], [10.182, 4.008, 7.151], [1.887, 9.346, 8.25], [5.382, 1.784, 7.759], [10.845, 9.109, 4.585], [10.13, 9.587, 8.712], [3.648, 1.164, 10.142], [4.404, 2.995, 3.073], [4.544, 6.686, 5.531], [10.637, 4.796, 1.174], [9.46, 2.006, 10.889], [8.165, 7.739, 4.589], [0.792, 0.73, 9.986], [2.212, 4.624, 0.424], [7.615, 2.743, 7.114], [8.948, 7.423, 0.351], [8.616, 10.284, 3.494], [7.065, 0.161, 0.733], [6.896, 8.32, 7.14], [3.275, 8.998, 5.878], [1.385, 2.607, 6.949], [3.079, 0.718, 7.327], [0.018, 5.526, 4.993], [0.984, 0.201, 5.99], [6.71, 8.794, 9.747], [7.656, 3.376, 4.352], [3.436, 6.069, 9.799], [4.469, 3.361, 0.511], [0.719, 8.894, 10.86], [10.889, 0.611, 3.383], [9.312, 1.522, 5.372]], "Si": [[6.896, 1.622, 8.251], [3.148, 4.956, 8.672], [5.2, 2.492, 1.713], [3.591, 7.762, 4.831], [2.096, 1.357, 6.136], [2.112, 8.718, 0.892], [0.763, 3.726, 7.92], [5.289, 7.224, 2.406], [9.177, 10.652, 7.879], [6.505, 9.386, 8.248], [10.484, 1.762, 9.704], [1.137, 4.156, 1.595], [3.131, 6.015, 0.499], [1.568, 5.452, 4.496], [9.616, 0.431, 2.436]], "Y": [[0.392, 8.651, 6.727], [5.091, 10.395, 10.703], [6.422, 10.333, 2.632]]}}, "structure_relaxed_by_dft": {"cubic_cell_side_angstrom": 10.882, "positions_angstrom": {"Al": [[10.406, 0.065, 5.005], [7.898, 1.594, 4.243], [3.842, 1.797, 8.503], [8.076, 3.567, 2.611], [4.197, 5.068, 5.939], [0.812, 9.977, 9.464], [7.746, 1.749, 0.479], [9.626, 6.182, 1.579], [10.062, 8.695, 0.85], [8.011, 7.338, 6.343], [9.738, 5.479, 6.215], [5.77, 4.797, 0.681], [0.977, 8.22, 3.369], [9.338, 2.405, 6.868], [3.373, 9.796, 7.395], [4.788, 2.184, 4.671], [9.302, 8.643, 3.701], [7.123, 7.532, 0.073], [6.981, 3.93, 5.889], [2.892, 2.69, 10.836], [7.646, 6.062, 4.053], [2.552, 2.761, 3.282]], "N": [[6.281, 8.291, 1.569], [1.634, 4.363, 3.162], [7.883, 5.513, 5.857], [8.571, 1.781, 2.481], [7.43, 10.818, 8.041], [4.501, 5.992, 1.42], [6.691, 3.284, 1.449], [9.746, 1.304, 8.195], [2.026, 7.118, 4.378], [2.983, 1.781, 4.787], [10.296, 7.708, 2.446]], "O": [[4.863, 0.903, 1.716], [9.477, 10.029, 6.371], [6.803, 5.84, 10.699], [8.564, 5.294, 2.715], [6.195, 1.083, 4.416], [1.833, 9.32, 2.35], [6.946, 2.048, 9.763], [1.816, 2.537, 1.474], [6.107, 6.128, 3.369], [3.089, 3.348, 9.099], [4.894, 9.803, 8.275], [0.373, 3.193, 9.369], [4.364, 5.018, 7.647], [9.737, 10.354, 1.16], [2.07, 7.085, 1.052], [1.598, 5.116, 8.053], [4.418, 8.21, 3.432], [5.284, 3.698, 5.538], [9.696, 7.106, 6.925], [3.384, 9.236, 0.112], [2.582, 4.712, 5.502], [10.158, 4.0, 7.143], [1.893, 9.312, 8.235], [5.357, 1.783, 7.719], [10.802, 9.096, 4.571], [10.11, 9.57, 8.716], [3.621, 1.173, 10.106], [4.382, 2.987, 3.067], [4.529, 6.697, 5.535], [10.607, 4.781, 1.165], [9.422, 2.015, 10.857], [8.138, 7.719, 4.568], [0.794, 0.732, 9.983], [2.21, 4.614, 0.417], [7.595, 2.732, 7.119], [8.946, 7.395, 0.325], [8.581, 10.283, 3.492], [7.049, 0.136, 0.79], [6.866, 8.305, 7.102], [3.276, 9.021, 5.836], [1.387, 2.609, 6.923], [3.06, 0.713, 7.312], [0.013, 5.496, 4.975], [0.966, 0.19, 5.991], [6.697, 8.762, 9.721], [7.643, 3.361, 4.345], [3.421, 6.078, 9.772], [4.462, 3.351, 0.495], [0.741, 8.887, 10.85], [10.871, 0.612, 3.38], [9.287, 1.511, 5.363]], "Si": [[6.864, 1.608, 8.239], [3.15, 4.966, 8.638], [5.187, 2.49, 1.712], [3.581, 7.763, 4.811], [2.081, 1.346, 6.117], [2.134, 8.717, 0.907], [0.766, 3.728, 7.9], [5.301, 7.171, 2.409], [9.153, 10.629, 7.875], [6.484, 9.36, 8.225], [10.464, 1.767, 9.684], [1.134, 4.148, 1.592], [3.129, 6.007, 0.499], [1.567, 5.442, 4.489], [9.598, 0.444, 2.423]], "Y": [[0.39, 8.643, 6.714], [5.096, 10.429, 10.664], [6.344, 10.253, 2.666]]}}, "run_times": ["melt and quench on the learned potential PET-MAD-S 1.6 (with VASP's single points, to correct its pressure), 6 runs (97 to 102 atoms): 7,476 to 8,159 s each on 4 vCPUs (AMD EPYC).", "r²SCAN+rVV10 relaxation in VASP, 6 runs (97 to 102 atoms): 246 to 448 s each on 16 vCPUs (AMD EPYC, Intel Xeon).", "r²SCAN response to a field in VASP, 4 runs (97 to 102 atoms): 852 to 1,801 s each on 16 vCPUs (AMD EPYC).", "r²SCAN+rVV10 force constants in VASP, 4 runs (97 to 102 atoms): 430 to 929 s each on 16 vCPUs (AMD EPYC, Intel Xeon).", "r²SCAN+rVV10 elastic constants in VASP, 6 runs (97 to 102 atoms): 542 to 1,131 s each on 16 vCPUs (AMD EPYC, Intel Xeon).", "HSE06 levels in VASP, 4 runs (97 to 102 atoms): 117 to 189 s each on 16 vCPUs (AMD EPYC, Intel Xeon).", "r²SCAN optical spectrum in VASP, 4 runs (97 to 102 atoms): 372 to 822 s each on 16 vCPUs (AMD EPYC, Intel Xeon)."]}